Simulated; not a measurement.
{"series": "Rh(CH2CHCH2)(CO)2* → Rh(CH2CHCH)(CO)2* + H* on Rh(211)", "what_changes": "the layer that covers the face", "about": "These values are gathered from the members' own records, and the series may have further members that aren't given here. A pair of members is compared in the methods that have both. The methods disagree on it if two put it in opposite orders, each by more than any stated margin, and it's otherwise too close to tell if one is within that margin. Signs are counted likewise. A percentage is null where the mean size is within the margin. Agreement between methods doesn't show that they're right.", "quantities": [{"quantity": "the top above the free molecule, in eV", "methods_and_checks": ["Plane-wave PAW DFT. rev-vdW-DF2 made the structures and vibrations, from starts that learned potentials proposed, and r²SCAN+rVV10, optB88-vdW and RPBE are single points on those structures. optB88-vdW is close kin to rev-vdW-DF2, so their agreement shows little. RPBE has no dispersion, so it binds large fragments too weakly, to the slab and to each other. A star marks what is adsorbed. Energies are electronic, with no zero-point energy unless they say so. PET-MAD ran with D3 dispersion. A covered cell keeps its whole layer, and no barrier to getting through that is counted. Against 15 barriers of small molecules on Ru, Rh, Ir and NiAl, derived from measurements (three are those of functionals that match molecular beams, one of them RPBE), the mean absolute error was 0.41 eV (46% of the mean size) in rev-vdW-DF2, 0.50 (55%) in r²SCAN+rVV10, 0.35 (39%) in optB88-vdW and 0.16 (18%) in RPBE. On average rev-vdW-DF2 put the 7 from the gas 0.56 eV (77%) too low, the 5 splittings on the surface 0.29 eV (31%) too low and the 3 recombinations 0.28 eV (22%) too high. In rev-vdW-DF2, 29 differences between them of over 0.2 eV (0.87 on average) were 58% off, and 86% had the right sign. So rev-vdW-DF2 missed our pass mark (0.2 eV and 25%, with differences under 50% off and 85% right in sign). RPBE met it. Trends between faces are barely tested. No measured case had a halogen, a precursor or a large ligand, or was on Mo or a silicide. That check is of clean faces. Among spectators only two values were checked, water's binding among O on Ru and CO's barrier to burning among O on Rh (with 0.44 of a layer, against the measured 0.5), and the mean absolute error was 0.18 eV (20% of the mean size) in rev-vdW-DF2, 0.33 (37%) in r²SCAN+rVV10, 0.18 (21%) in optB88-vdW and 0.27 (30%) in RPBE. These are too few for a pass."], "members": [{"member": "none", "rev-vdW-DF2": -3.91, "r²SCAN+rVV10": -4.5, "optB88-vdW": -3.76, "RPBE": -1.86}, {"member": "CH2CHCH2*, 2 in the cell, or 1.9 a nm²", "note": "Its own record lists doubts.", "rev-vdW-DF2": -3.24, "r²SCAN+rVV10": -3.82, "optB88-vdW": -3.12, "RPBE": -0.52}, {"member": "CO*, 8 in the cell, or 7.5 a nm²", "note": "Its own record lists doubts. ", "rev-vdW-DF2": -1.84, "r²SCAN+rVV10": -2.42, "optB88-vdW": -1.43, "RPBE": 1.81}, {"member": "NH*, 8 in the cell, or 7.5 a nm²", "note": "Its own record lists doubts. ", "rev-vdW-DF2": -1.11, "r²SCAN+rVV10": -1.64, "optB88-vdW": -0.98, "RPBE": 1.19}, {"member": "O*, 8 in the cell, or 7.5 a nm²", "note": "Its own record lists doubts. ", "rev-vdW-DF2": -1.87, "r²SCAN+rVV10": -2.39, "optB88-vdW": -1.67, "RPBE": 0.45}, {"member": "H*, 12 in the cell, or 11.2 a nm²", "note": "Its own record lists doubts. ", "rev-vdW-DF2": -2.76, "r²SCAN+rVV10": -3.33, "optB88-vdW": -2.48, "RPBE": -0.52}], "agreement": {"margin": 0.05, "all methods but RPBE": {"on_each_member's_sign": {"agree": 6, "disagree": 0}, "on_each_pair's_order": {"agree": 14, "disagree": 0, "too_close_to_tell": 1}}, "all methods": {"on_each_member's_sign": {"agree": 3, "disagree": 3}, "on_each_pair's_order": {"agree": 12, "disagree": 1, "too_close_to_tell": 2}}, "r²SCAN+rVV10 against rev-vdW-DF2": {"on_each_member's_sign": {"agree": 6, "disagree": 0}, "on_each_pair's_order": {"agree": 14, "disagree": 0, "too_close_to_tell": 1}, "mean_difference": -0.562, "mean_absolute_difference_as_percent_of_the_mean_size": 22.9, "mean_absolute_difference_in_changes_between_members_as_percent_of_their_mean_size": 2.7}, "optB88-vdW against rev-vdW-DF2": {"on_each_member's_sign": {"agree": 6, "disagree": 0}, "on_each_pair's_order": {"agree": 14, "disagree": 0, "too_close_to_tell": 1}, "mean_difference": 0.215, "mean_absolute_difference_as_percent_of_the_mean_size": 8.8, "mean_absolute_difference_in_changes_between_members_as_percent_of_their_mean_size": 10.2}, "RPBE against rev-vdW-DF2": {"on_each_member's_sign": {"agree": 3, "disagree": 3}, "on_each_pair's_order": {"agree": 12, "disagree": 1, "too_close_to_tell": 2}, "mean_difference": 2.55, "mean_absolute_difference_as_percent_of_the_mean_size": 103.7, "mean_absolute_difference_in_changes_between_members_as_percent_of_their_mean_size": 49.6}}}]}